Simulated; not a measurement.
{"material": "amorphous In₆₇Zn₃₃ oxide", "family": "amorphous oxide semiconductors", "design": {"base": "In", "second": "Zn", "second_percent": 33, "third": null, "third_percent": 0, "fourth": null, "fourth_percent": 0}, "nominal_atomic_percent": {"In": 28.69, "O": 57.17, "Zn": 14.13}, "method": "One cell of this glass, which learned potentials quenched from the melt and DFT then relaxed. One cell's values scatter about the glass's. Springs kept the hot anions from pairing. So fast a quench leaves more disorder than a real glass has, and the composition may really crystallise or unmix. VASP then calculated the cells in r²SCAN+rVV10 at one k-point, without spin. A cell counts as relaxed if no force is over 0.15 eV/Å. A learned potential proposes how the ions follow a strain or a field, and directions in which it slides are pinned. That can leave one cell's modulus a fifth too high. The moduli are Voigt's averages, an upper bound. Neighbours are counted within 1.32 times the cation's usual distance to its three nearest anions, and their means are over the cations. The mean bond length averages each kind of bond's median. The formation energy is from the elements' crystals and molecules, whose runs had their own cutoff and k-meshes, with no correction. The electrons' responses are plain r²SCAN's. ε∞ is from our DFT code, by perturbation theory on a 3×3×3 mesh, with the cells as VASP had relaxed them. The ions' part of κ is VASP's, with Born charges from a finite field at one k-point. The spectrum is VASP's, of independent electrons on a 3×3×3 mesh, with the empty bands raised by HSE06's shift. Tauc's line is fitted where α is 30,000 to 200,000 per cm, and no gap is given where it ends well below the cells' lowest transitions. The index is at 633 nm, from our DFT code's ε∞, with that spectrum's dispersion.", "check_against_measurements": {"summary": "Against measurements on dense films and bulk glasses of oxides and oxynitrides, this method's mean error, and its root-mean-square error in a change, were: density 1% low and 5% (45 cases); Young's modulus 18% low and 21% (29 cases); index 1% high and 3% (34 cases); dielectric constant κ 3% low and 37% (76 cases); Tauc gap 13% low and 23% (31 cases, and 1 with no value). Over amorphous materials of all sorts, they were 1% high and 2% for 50 bond lengths, and 1% high and 13% for 53 coordination numbers. No formation energy or thermal conductivity was compared. Those cases had ε∞ from VASP's finite field at one k-point, so the index and κ with our DFT code's ε∞ haven't been compared with measurements.", "properties": {"density": {"bar": "met", "least_change_taken_as_resolved": "12%"}, "Young's modulus": {"bar": "missed, with an error in a change of 21% (23% among films), against a bar of 11% and 64% for predicting no change", "least_change_taken_as_resolved": "26%"}, "refractive index": {"bar": "missed, with an error in a change of 4.1% among films, against a bar of 3.5% and 19% for predicting no change", "least_change_taken_as_resolved": "7%"}, "dielectric constant κ": {"bar": "missed, with an error in a change of 37% (45% among films), against a bar of 15% and 90% for predicting no change", "least_change_taken_as_resolved": "57%"}, "mean bond length": {"bar": "missed, with an error in a change of 2.7% among films, against a bar of 2% and 22% for predicting no change", "least_change_taken_as_resolved": "4%"}, "mean coordination number": {"bar": "missed, with an error in a change of 13% (15% among films), against a bar of 10% and 69% for predicting no change", "least_change_taken_as_resolved": "17%"}}}, "atoms_in_the_cell": {"In": 28, "O": 56, "Zn": 14}, "density_g_per_cm3": 6.685, "youngs_modulus_gpa": 94.497, "mean_coordination": 5.167, "mean_bond_length_angstrom": 2.122, "formation_energy_ev_per_atom": -1.692, "static_dielectric_constant": 17.627, "refractive_index": 2.249, "bulk_modulus_gpa": 109.12, "shear_modulus_gpa": 34.852, "electronic_dielectric_constant": 4.656, "hse06_gap_between_levels_at_gamma_ev": 1.933, "failures": [], "structure_from_the_learned_potential": {"cubic_cell_side_angstrom": 10.817, "positions_angstrom": {"In": [[0.243, 9.361, 3.659], [8.831, 3.68, 5.594], [6.864, 0.476, 1.014], [3.412, 7.29, 5.41], [10.585, 6.791, 10.117], [9.739, 2.041, 0.805], [7.676, 1.538, 8.538], [6.114, 0.328, 5.723], [4.529, 10.563, 8.762], [5.052, 7.303, 8.138], [4.947, 5.46, 1.817], [3.636, 0.76, 2.966], [4.923, 3.871, 8.782], [2.629, 4.477, 3.954], [4.443, 2.341, 0.537], [1.897, 10.224, 0.718], [0.236, 6.643, 5.479], [10.775, 1.164, 6.554], [9.092, 9.265, 7.27], [1.71, 3.538, 0.64], [5.691, 3.774, 5.364], [7.467, 4.757, 10.367], [8.368, 6.644, 2.537], [10.585, 4.018, 8.355], [9.948, 9.985, 10.193], [2.016, 6.912, 2.167], [7.311, 7.883, 10.55], [1.498, 9.302, 7.986]], "O": [[10.148, 2.197, 4.774], [1.417, 2.803, 7.399], [2.52, 10.774, 9.44], [0.85, 5.602, 3.494], [7.418, 10.692, 7.348], [5.478, 4.121, 0.126], [0.871, 8.619, 9.944], [8.26, 1.51, 2.321], [8.618, 3.857, 1.027], [1.122, 5.67, 0.632], [9.193, 7.434, 0.795], [2.606, 1.487, 1.194], [6.791, 6.256, 1.096], [0.055, 8.076, 7.034], [6.522, 9.245, 1.276], [9.219, 5.397, 9.257], [8.766, 8.607, 9.266], [8.436, 0.794, 10.362], [1.651, 0.125, 3.637], [9.813, 10.324, 5.17], [1.018, 8.64, 1.891], [9.752, 7.669, 3.971], [6.84, 7.564, 3.666], [3.714, 9.815, 1.686], [10.756, 0.167, 0.94], [1.773, 8.318, 4.758], [7.115, 2.201, 5.199], [2.818, 2.442, 4.427], [3.864, 5.675, 8.665], [5.633, 1.02, 10.077], [1.866, 0.229, 6.583], [10.472, 10.658, 8.214], [4.184, 3.618, 6.767], [1.172, 5.582, 8.778], [3.686, 6.913, 0.698], [3.274, 4.094, 1.922], [5.864, 4.285, 3.366], [6.926, 3.427, 8.722], [7.232, 4.917, 6.2], [2.17, 5.602, 5.778], [3.459, 8.648, 7.344], [7.239, 10.272, 4.193], [3.664, 6.356, 3.453], [7.947, 7.726, 6.437], [4.655, 0.916, 7.075], [8.654, 4.762, 3.622], [9.987, 5.162, 6.539], [9.313, 2.491, 7.462], [5.445, 1.52, 2.185], [6.773, 6.42, 9.027], [0.306, 2.724, 10.058], [4.522, 10.219, 4.445], [5.356, 8.807, 9.584], [5.13, 6.646, 6.182], [3.182, 3.063, 9.754], [0.35, 2.947, 2.166]], "Zn": [[5.855, 9.219, 3.198], [1.828, 1.759, 9.071], [6.783, 6.547, 5.261], [8.257, 6.093, 7.603], [8.641, 0.895, 4.135], [2.623, 6.059, 10.085], [0.939, 1.896, 3.673], [2.461, 4.767, 7.465], [2.707, 10.049, 5.207], [8.273, 8.722, 4.715], [7.421, 3.349, 2.62], [10.278, 4.531, 2.673], [4.63, 8.617, 0.592], [3.046, 1.948, 6.405]]}}, "structure_relaxed_by_dft": {"cubic_cell_side_angstrom": 10.768, "positions_angstrom": {"In": [[0.208, 9.337, 3.616], [8.804, 3.679, 5.552], [6.852, 0.458, 1.036], [3.407, 7.262, 5.36], [10.53, 6.758, 10.084], [9.716, 2.024, 0.809], [7.632, 1.511, 8.508], [6.087, 0.323, 5.685], [4.531, 10.518, 8.711], [5.046, 7.267, 8.072], [4.926, 5.439, 1.811], [3.619, 0.766, 2.997], [4.91, 3.864, 8.747], [2.589, 4.454, 3.932], [4.441, 2.317, 0.543], [1.922, 10.178, 0.74], [0.225, 6.615, 5.425], [10.718, 1.158, 6.538], [9.064, 9.223, 7.218], [1.716, 3.527, 0.619], [5.655, 3.758, 5.344], [7.447, 4.736, 10.327], [8.306, 6.644, 2.519], [10.535, 3.996, 8.318], [9.907, 9.906, 10.185], [1.998, 6.897, 2.167], [7.272, 7.858, 10.474], [1.503, 9.255, 7.964]], "O": [[10.106, 2.196, 4.76], [1.398, 2.792, 7.366], [2.533, 10.703, 9.419], [0.82, 5.584, 3.478], [7.361, 10.61, 7.318], [5.48, 4.087, 0.154], [0.903, 8.555, 9.906], [8.23, 1.534, 2.305], [8.658, 3.893, 1.039], [1.068, 5.629, 0.669], [9.152, 7.452, 0.795], [2.613, 1.447, 1.194], [6.757, 6.238, 1.076], [0.073, 8.044, 6.983], [6.513, 9.19, 1.252], [9.183, 5.364, 9.232], [8.76, 8.531, 9.198], [8.411, 0.773, 10.326], [1.628, 0.124, 3.634], [9.747, 10.285, 5.171], [0.999, 8.611, 1.856], [9.674, 7.661, 3.93], [6.744, 7.531, 3.629], [3.733, 9.708, 1.784], [10.711, 0.149, 0.986], [1.747, 8.26, 4.689], [7.087, 2.186, 5.171], [2.83, 2.423, 4.41], [3.86, 5.66, 8.64], [5.63, 1.003, 10.039], [1.855, 0.231, 6.586], [10.43, 10.608, 8.207], [4.158, 3.617, 6.74], [1.163, 5.566, 8.753], [3.653, 6.883, 0.688], [3.263, 4.062, 1.918], [5.844, 4.277, 3.357], [6.905, 3.404, 8.696], [7.203, 4.884, 6.183], [2.161, 5.579, 5.744], [3.459, 8.617, 7.276], [7.172, 10.242, 4.114], [3.655, 6.325, 3.427], [7.888, 7.703, 6.397], [4.661, 0.946, 7.058], [8.636, 4.778, 3.607], [9.944, 5.153, 6.52], [9.256, 2.473, 7.429], [5.426, 1.491, 2.198], [6.743, 6.381, 8.973], [0.308, 2.695, 10.008], [4.48, 10.165, 4.483], [5.338, 8.764, 9.527], [5.106, 6.581, 6.134], [3.174, 3.036, 9.709], [0.375, 2.945, 2.15]], "Zn": [[5.729, 9.172, 3.156], [1.82, 1.726, 9.03], [6.765, 6.496, 5.212], [8.229, 6.07, 7.564], [8.589, 0.906, 4.12], [2.588, 6.077, 10.029], [0.921, 1.893, 3.652], [2.456, 4.75, 7.432], [2.656, 9.98, 5.209], [8.178, 8.702, 4.664], [7.411, 3.361, 2.628], [10.222, 4.57, 2.527], [4.61, 8.574, 0.577], [3.037, 1.941, 6.39]]}}, "run_times": ["r²SCAN response to a field in our DFT code, 4 runs (98 to 103 atoms): 27 to 32 s each on one H100."]}